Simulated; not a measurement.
{"formula": "AgBS2", "space_group": "I-42d", "property": "electronic permittivity and Born charges", "method": {"name": "HSE06 perturbation theory, with the ions held, on the structure from r²SCAN", "program": "dft", "known_error": "In our tests of HSE06 on 19 crystals without moments, the electronic permittivity was typically 2% from the measured one, and at worst 35% too low."}, "notes": ["Those differ slightly, which adds to the error of any difference between the runs, and can by itself fail a check.", "The indices and the reflectance, at normal incidence, hold well below the gap and above the vibrations, and the polarisability is by Clausius and Mossotti's relation. A single permittivity is a mean over directions, and the single index and the reflectance follow from the mean electronic permittivity. The principal indices are listed lowest first, and the birefringence is their spread.", "Tensors have x along a and y in the plane of a and b, and a Born tensor is that of the atom at its site's listed position, with a row for each direction of the field.", "The structure's stability wasn't tested in HSE06.", "The remaining notes are on the crystal's structure and ground state.", "r²SCAN puts Cu's and Ag's filled d levels too high, so such a compound's gap is typically 0.6 to 1.1 eV too narrow, and can close."], "values": {"electronic_permittivity": 6.52, "refractive_index": 2.55, "principal_refractive_indices": [2.478, 2.59, 2.59], "birefringence": 0.112, "reflectance_below_the_gap": 0.191, "electronic_polarisability_Å3_per_formula_unit": 9.98, "electronic_permittivity_tensor": [[6.71, 0, 0], [0, 6.71, 0], [0, 0, 6.14]], "born_charges_e": [{"site": "Ag", "mean": 1.12, "tensor": [[1.23, -0.04, 0], [0.04, 1.23, 0], [0, 0, 0.89]]}, {"site": "B", "mean": 1.98, "tensor": [[2.02, -0.16, 0], [0.16, 2.02, 0], [0, 0, 1.89]]}, {"site": "S", "mean": -1.55, "tensor": [[-1.35, 0, 0], [0, -1.9, 0.58], [0, 0.43, -1.39]]}]}, "structure": {"cell": {"a": 5.499, "c": 8.539}, "sites": [["Ag", "4a", 0, 0, 0], ["B", "4b", 0, 0, 0.5], ["S", "8d", 0.3397, 0.25, 0.125]], "relaxed_in": "r²SCAN", "starting_structure": "a calculated one from the Alexandria database"}, "ground_state": {"method": "r²SCAN", "program": "dft", "energy_above_hull_meV_per_atom": 44, "magnetic_order": "none"}, "notes_on_the_results": {"notes": ["The field's first k-mesh was too coarse, so HSE06's response is from a finer one.", "The remaining notes are on the crystal's structure and ground state.", "The crystal lies 44 meV per atom above another structure of this formula, one built by analogy with a form of NaBS₂, in space group R3c."]}, "run_times": {"this_property": ["HSE06 single point (8 atoms, 32 k-points): 10 s on 16 vCPUs (AMD EPYC).", "HSE06 DFPT permittivity and Born charges with their ground state (8 atoms, 32 k-points): 1.8 min on 16 vCPUs (AMD EPYC).", "HSE06 DFPT permittivity and Born charges with their ground state (8 atoms, 5×5×5 k-mesh, 6×6×6 k-mesh for the field's response in a reduced basis, 640-point k-mesh for the sum of the electric susceptibility, 3×3×3 k-mesh for the exact exchange in that response): 6.2 min on 32 vCPUs (AMD EPYC).", "r²SCAN DFPT permittivity and Born charges with their ground state (8 atoms, 32 k-points): 34 s on 4 vCPUs (AMD EPYC).", "r²SCAN DFPT permittivity and Born charges with their ground state (8 atoms, 5×5×5 k-mesh, further k-points of its own for the field's response): 19 s on 4 vCPUs (AMD EPYC).", "Together these used 3.9 vCPU-hours."]}}